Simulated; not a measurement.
{"formula": "ZrMnZn11", "space_group": "C2/m", "property": "plasma frequency and Fermi velocity", "method": {"name": "r²SCAN", "program": "The DFT code and BoltzTraP2 26.3.1", "known_error": "In our tests on 28 metals, its plasma frequencies missed the measured ones by 13% in the median and were mostly too high, most of all in the magnets Fe and FeSn, at 1.7 and 2.6 times the measured."}, "notes": ["BoltzTraP2 interpolated the bands from 3128 irreducible k-points. The sums over the Fermi surface are at 300 K, without spin–orbit coupling. The plasma frequency is Drude's, unscreened. All electrons are taken to have one mean free path λ, which isn't calculated. Correlations that make electrons heavier are left out.", "These are the figures of the magnetic order that is given, and can change much with that order.", "The remaining notes are on the crystal's structure and ground state.", "r²SCAN can give a metal moments that are too large, or that the real one lacks, and can choose the wrong order."], "structure": {"cell": {"a": 5.15, "b": 12.174, "c": 6.587, "beta": 112.35}, "sites": [["Zr", "2a", 0, 0, 0], ["Mn", "2c", 0, 0, 0.5], ["Zn", "2d", 0, 0.5, 0.5], ["Zn", "4e", 0.25, 0.25, 0], ["Zn", "8j", 0.1067, 0.3932, 0.2127], ["Zn", "8j", 0.1674, 0.1744, 0.3506]], "relaxed_in": "r²SCAN", "starting_structure": "a calculated one from the Alexandria database"}, "values": {"plasma_frequency_eV": 2.85, "rms_fermi_velocity_1e5_m_per_s": 4.37, "resistivity_times_mean_free_path_1e-16_ohm_m2": 28.5, "lowest_plasma_frequency_eV": 2.26, "highest_plasma_frequency_eV": 3.64, "resistivity_times_mean_free_path_along_best_axis_1e-16_ohm_m2": 18.8, "resistivity_times_mean_free_path_along_worst_axis_1e-16_ohm_m2": 41.2}, "ground_state": {"method": "r²SCAN", "program": "dft", "energy_above_hull_meV_per_atom": 23, "magnetic_order": "antiferromagnetic"}, "notes_on_the_results": {"notes": ["The plasma frequency is 3.64 eV at 5° from a, 2.45 along b and 2.26 at 5° from the normal to the ab plane, with a root mean square of 2.85. On their own k-mesh, these sums have 0.24 states per eV and atom at the Fermi level.", "The resistivity times λ is 18.8 × 10⁻¹⁶ Ω m² at 5° from a, 36.0 along b and 41.2 at 5° from the normal to the ab plane, with a harmonic mean of 28.5."]}, "run_times": {"this_property": ["r²SCAN single point with band energies, 14 runs (26 atoms, 224 k-points, spin-polarised): from 74 s (bands at 64 k-points) to 4.2 min (bands at 320 k-points) on 16 vCPUs (AMD EPYC), summing to 45 min.", "BoltzTraP2, band interpolation and Boltzmann transport, 5 runs (26 atoms, 16 bands): from 6 s (165 irreducible k-points) to 91 s (3,128 irreducible k-points) on 4 vCPUs (AMD EPYC), summing to 2.2 min.", "Together these used 12 vCPU-hours."]}}